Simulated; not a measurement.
{"formula": "CaNiRuGe2", "space_group": "I-4m2", "property": "Bader charges", "method": {"name": "r²SCAN, with Bader's analysis of the density", "program": "our DFT code", "known_error": "In our tests on over 100 crystals, our DFT code's and VASP's mean charges of an element differed by 0.01 e in the median, and by about 0.3 e at most, in perchlorates, where our DFT code's match a calculation with all the electrons."}, "notes": ["A Bader charge is not an oxidation state: in a salt it's usually smaller, and in an alloy it also counts how the atoms share the space.", "Our own script averages the atoms' charges, and gives any maximum of the density on a bond between two like atoms of a non-metal or metalloid to those atoms.", "Electrons between the atoms, as in an electride, count as an atom's unless the density has a maximum there."], "values": {"mean_charges_e": {"Ca": 1.41, "Ni": -0.21, "Ru": -0.56, "Ge": -0.32}, "mean_basin_volumes_Å3": {"Ca": 13.3, "Ni": 14.3, "Ru": 19.6, "Ge": 19.2}}, "structure": {"cell": {"a": 4.033, "c": 10.527}, "sites": [["Ca", "2a", 0, 0, 0], ["Ni", "2c", 0, 0.5, 0.25], ["Ru", "2d", 0, 0.5, 0.75], ["Ge", "4e", 0, 0, 0.3728]], "relaxed_in": "r²SCAN", "starting_structure": "a calculated one from the Open Quantum Materials Database"}, "ground_state": {"method": "r²SCAN", "program": "our DFT code", "energy_above_hull_meV_per_atom": 0, "magnetic_order": "none"}, "run_times": {"this_property": ["Our DFT code, r²SCAN single point with Bader charges (5 atoms, 972 k-points): 20 s on 4 vCPUs (AMD EPYC)."]}}